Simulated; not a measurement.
{"formula": "TbCuS2", "space_group": "P2_1/c", "property": "orbital make-up of the electronic states", "method": {"name": "r²SCAN, with Löwdin's projections of the states", "program": "our DFT code", "known_error": "In our tests on 61 crystals, our DFT code and VASP agreed within 0.05 eV on a centre and 1 point on a share nine times in ten, but another choice of orbitals often changes a share by 10 to 60% of itself, and typically moves a centre by 0.1 eV, or by 0.3 for an early metal's d and 0.7 for a metal's p."}, "notes": ["Our DFT code projects the states on free atoms' orbitals, made orthogonal by Löwdin's method, and our own script averages over energy, so counts and shares are approximate.", "A shell's centre is the mean energy of the middle 80% of its filled states, over all its element's atoms, and its marks are the means around their 10% and 90% points. Its count includes its share of the bonds, so a formally empty shell has one too.", "Energies are from the valence-band top, and states are counted down to −12 eV, or −17 for Tb 5d and S 3p. A shell may have gaps between its marks, so its centre is a mean and needn't be a level. Weight in a distant band can pull a mark far out, and the centre too.", "The shares of the highest filled and the lowest empty state are means over any states that are degenerate with them. Those within 0.3 eV can differ, since a flatter band nearby can outweigh that state.", "The rest of the states lies in shells that aren't named, such as most elements' outer s, or in no orbital, as between the atoms. Most metals' empty p shells aren't projected on, so their neighbours' counts and shares take in part of that weight.", "The d shell of Tb is wide enough to take in part of the neighbours' states, so its weight in the filled states can be too high.", "The remaining notes are on the crystal's structure and ground state.", "Tb is calculated as trivalent, with its 4f electrons held in the core, so their moment and levels are left out. Its PAW file is pslibrary's, regenerated with an added f projector that was set by agreement with VASP.", "r²SCAN puts Cu's and Ag's filled d levels too high, so such a compound's gap is typically 0.6 to 1.1 eV too narrow, and can close."], "caution": "The crystal's structure or ground state is in some doubt; see the notes after the results.", "structure": {"cell": {"a": 6.382, "b": 7.006, "c": 6.731, "beta": 97.46}, "sites": [["Tb", "4e", 0.1932, 0.0492, 0.3019], ["Cu", "4e", 0.4174, 0.6574, 0.4459], ["S", "4e", 0.0762, 0.7266, 0.4975], ["S", "4e", 0.4108, 0.115, 0.7198]], "relaxed_in": "r²SCAN", "starting_structure": "a measured one from the Crystallography Open Database"}, "values": {"filled_shells": {"Tb 5d": {"electrons_per_atom": 1.9, "centre_eV": null, "lower_mark_eV": null, "upper_mark_eV": -1.1}, "Cu 3d": {"electrons_per_atom": 9.7, "centre_eV": -2.14, "lower_mark_eV": -4.0, "upper_mark_eV": -0.9}, "S 3p": {"electrons_per_atom": 4.8, "centre_eV": -3.38, "lower_mark_eV": -5.3, "upper_mark_eV": -0.9}}, "shares_within_0.3_eV_of_the_valence_band_top_percent": {"S 3p": 50, "Cu 3d": 42, "Tb 5d": 4, "the rest": 3}, "shares_within_0.3_eV_of_the_conduction_band_bottom_percent": {"Tb 5d": 57, "S 3p": 9, "Cu 3d": 5, "the rest": 28}, "shares_of_the_highest_filled_state_percent": {"S 3p": 62, "Cu 3d": 34, "Tb 5d": 2, "the rest": 2}, "shares_of_the_lowest_empty_state_percent": {"Tb 5d": 57, "S 3p": 6, "Cu 3d": 5, "the rest": 32}}, "ground_state": {"method": "r²SCAN", "program": "our DFT code", "energy_above_hull_meV_per_atom": 0, "magnetic_order_without_4f_moments": "none"}, "notes_on_the_results": {"notes": ["Part of Tb 5d lies far down, among the s bands, which pull its lower mark down to −12.4 eV, and can pull its centre too, which comes out at −4.23 eV, so neither is given as a value.", "The remaining notes are on the crystal's structure and ground state.", "Learned potentials relaxed some other structures of this formula and put them higher, and DFT didn't calculate them, so one may still be lower."]}, "run_times": {"this_property": ["Our DFT code, r²SCAN single point with density of states (16 atoms, 4×4×4 k-mesh, 648-point k-mesh for the density of states): 48 s on 16 vCPUs (AMD EPYC)."]}}